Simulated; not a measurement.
{"formula": "TiTaCrRu", "space_group": "P4mm", "property": "plasma frequency and Fermi velocity", "method": {"name": "r²SCAN", "program": "The DFT code and BoltzTraP2 26.3.1", "known_error": "In our tests on 28 metals, its plasma frequencies missed the measured ones by 13% in the median and were mostly too high, most of all in the magnets Fe and FeSn, at 1.7 and 2.6 times the measured."}, "notes": ["BoltzTraP2 interpolated the bands from 752 irreducible k-points. The sums over the Fermi surface are at 300 K, without spin–orbit coupling. The plasma frequency is Drude's, unscreened. All electrons are taken to have one mean free path λ, which isn't calculated. Correlations that make electrons heavier are left out.", "These are the figures of the magnetic order that is given, and can change much with that order.", "The remaining notes are on the crystal's structure and ground state.", "r²SCAN puts the magnetic metals Cr, Fe and Co too low in energy beside many of their compounds, so one that has been made can seem unstable, most of all where that element is among its competing phases.", "r²SCAN can give a metal moments that are too large, or that the real one lacks, and can choose the wrong order."], "values": {"plasma_frequency_eV": 4.83, "rms_fermi_velocity_1e5_m_per_s": 5.27, "resistivity_times_mean_free_path_1e-16_ohm_m2": 11.8, "lowest_plasma_frequency_eV": 4.27, "highest_plasma_frequency_eV": 5.09, "resistivity_times_mean_free_path_along_best_axis_1e-16_ohm_m2": 10.8, "resistivity_times_mean_free_path_along_worst_axis_1e-16_ohm_m2": 14.3, "spin_polarisation_of_current_percent": -33}, "structure": {"cell": {"a": 3.081, "c": 6.22}, "sites": [["Ti", "1a", 0, 0, 0], ["Ta", "1a", 0, 0, 0.4912], ["Cr", "1b", 0.5, 0.5, 0.2442], ["Ru", "1b", 0.5, 0.5, 0.7487]], "relaxed_in": "r²SCAN", "starting_structure": "a calculated one from the Alexandria database"}, "ground_state": {"method": "r²SCAN", "program": "dft", "energy_above_hull_meV_per_atom": 78, "magnetic_order": "ferromagnetic"}, "notes_on_the_results": {"notes": ["The plasma frequency is 5.09 eV in the ab plane and 4.27 along c, with a root mean square of 4.83.", "The resistivity times λ is 10.8 × 10⁻¹⁶ Ω m² in the ab plane and 14.3 along c, with a harmonic mean of 11.8.", "The mean plasma frequency is 2.79 eV for the majority spin and 3.94 eV for the minority spin, which add in squares. In these sums the two spins have 0.12 and 0.36 states per eV and atom, with root-mean-square velocities of 6.09 and 4.97 × 10⁵ m/s. With one relaxation time, the current's spin polarisation is 33%, in favour of the minority spin."]}, "run_times": {"this_property": ["r²SCAN single point with band energies, 5 runs (4 atoms, 3,600 k-points, spin-polarised): from 17 s (bands at 126 k-points) to 45 s (bands at 752 k-points) on 16 vCPUs (Intel Xeon), summing to 2.4 min.", "BoltzTraP2, band interpolation and Boltzmann transport, 3 runs (4 atoms, 8 bands): from 10 s (126 irreducible k-points) to 13 s (312 irreducible k-points) on 4 vCPUs (Intel Xeon), summing to 35 s.", "Together these used 40 vCPU-minutes."]}}